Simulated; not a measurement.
{"formula": "In2S5", "space_group": "Cc", "property": "electric field gradients and quadrupole couplings", "method": {"name": "r²SCAN+rVV10", "program": "dft", "known_error": "In our tests on 74 crystals, 83 quadrupole couplings of various elements lay typically 10% from the measured ones, and within 25% four times in five, though small ones can be far off."}, "notes": ["The gradients are for atoms at rest. Vzz is the tensor's principal value of largest size. A coupling is the size of eQVzz/h, for the isotope's tabulated quadrupole moment Q (Stone, IAEA, INDC(NDS)-0833, 2021). A site's number counts its element's sites in the structure's order.", "Spin–orbit coupling is left out, which can move the gradients at and beside In. In our tests it moved some heavy elements' by next to nothing, and Bi's in Bi₂Se₃ by over half.", "The remaining notes are on the crystal's structure and ground state.", "The gap in r²SCAN+rVV10 is typically 20 to 30% too narrow, by our tests."], "caution": "Some of these results are doubtful; see the notes after them.", "values": {"sites": {"In1": {"Vzz_1e21_V_per_m2": 16.2, "asymmetry": 0.65, "Vzz_axis": "at 87° to its shortest bond (to S)", "isotope": "115In", "quadrupole_coupling_size_MHz": 303, "highest_NQR_line_MHz": 48.7}, "In2": {"Vzz_1e21_V_per_m2": -11.9, "asymmetry": 0.4, "Vzz_axis": "towards a neighbouring S", "isotope": "115In", "quadrupole_coupling_size_MHz": 221, "highest_NQR_line_MHz": 36.4}, "S1": {"Vzz_1e21_V_per_m2": 3.38, "asymmetry": 0.63, "isotope": "33S", "quadrupole_coupling_size_MHz": 5.67, "highest_NQR_line_MHz": 3.02}, "S2": {"Vzz_1e21_V_per_m2": -28.9, "asymmetry": 0.5, "isotope": "33S", "quadrupole_coupling_size_MHz": 48.5, "highest_NQR_line_MHz": 25.2}, "S3": {"Vzz_1e21_V_per_m2": 18.0, "asymmetry": 0.79, "isotope": "33S", "quadrupole_coupling_size_MHz": 30.2, "highest_NQR_line_MHz": 16.6}, "S4": {"Vzz_1e21_V_per_m2": 20.4, "asymmetry": 0.87, "isotope": "33S", "quadrupole_coupling_size_MHz": 34.3, "highest_NQR_line_MHz": 19.2}, "S5": {"Vzz_1e21_V_per_m2": -6.7, "asymmetry": 0.63, "isotope": "33S", "quadrupole_coupling_size_MHz": 11.2, "highest_NQR_line_MHz": 5.98}}}, "structure": {"cell": {"a": 3.98, "b": 14.93, "c": 11.157, "beta": 94.26}, "sites": [["In", "4a", 0, 0.0127, 0], ["In", "4a", 0.0507, 0.3765, 0.7427], ["S", "4a", 0.0512, 0.0199, 0.2612], ["S", "4a", 0.1035, 0.3167, 0.1374], ["S", "4a", 0.3729, 0.3509, 0.9906], ["S", "4a", 0.4358, 0.2819, 0.2788], ["S", "4a", 0.4979, 0.1122, 1.0104]], "relaxed_in": "r²SCAN+rVV10", "starting_structure": "a guess, made by putting other elements into another crystal's structure, and relaxing or resizing it with learned potentials"}, "ground_state": {"method": "r²SCAN+rVV10", "program": "dft", "energy_above_hull_meV_per_atom": 73, "magnetic_order": "none"}, "notes_on_the_results": {"notes": ["By Löwdin's projections, In1's p orbital along the axis of Vzz holds 0.45 electrons, and the two across it 0.52 each on average; In2's p orbital along the axis of Vzz holds 0.54 electrons, and the two across it 0.48 each on average. These counts move charge from anions to cations, so they compare only between sites with like neighbours, and to about 0.03 electron. In our tests an imbalance of under 0.2 electron followed the gradient poorly.", "Where the asymmetry is near 1, Vzz's sign and axis say little.", "The remaining notes are on the crystal's structure and ground state.", "The crystal's strongest bonds, judged by their lengths, formed layers before its relaxation, and now form a three-dimensional network.", "Learned potentials relaxed some other structures of this formula and put them higher, and DFT didn't calculate them, so one may still be lower."]}, "run_times": {"this_property": ["r²SCAN+rVV10 single point with electric field gradients (14 atoms, 135 k-points): 13 s on 16 vCPUs (AMD EPYC).", "r²SCAN+rVV10 single point (14 atoms, 135 k-points): 16 s on 16 vCPUs (AMD EPYC).", "Together these used 7.7 vCPU-minutes."]}}